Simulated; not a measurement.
{"material": "amorphous Ga₀.₈Sn₀.₂O₁.₆ on GaN", "family": "amorphous insulators on GaN and silicon carbide", "design": {"channel": "GaN", "host": "Ga", "guest": "Sn", "share": 0.2, "nitrogen": 0}, "what": "one cell of amorphous Ga₀.₈Sn₀.₂O₁.₆", "formula": "Ga36Sn9O72", "method": "Quenched from the melt with the learned potential PET-MAD, which also gave the vibrations, and relaxed with its cell in r²SCAN (our DFT code). The gap with vibrations is from one snapshot, so its difference from the gap at rest is noisy. A gap is at Γ. It passes over one filled level for every 20 anions, and up to as many empty ones that are spread over fewer than ten atoms. The optical permittivity is from r²SCAN in VASP.", "check_against_measurements": {"summary": "Barriers for holes were compared with 18 photoemission values from three groups, mostly of simple oxides on GaN. A change of insulator within one group's values was 0.63 eV off, against 1.03 eV for predicting no change, but among the metal oxides alone it was hardly better than predicting no change. Barriers for electrons failed the same check (1.6 eV off, no better than no change), and oxynitrides, the interface's own dipole and the other properties are unchecked.", "properties": {"barrier for holes": {"bar": "missed, with an error in a change of 0.63 eV, where 0.5 was allowed and predicting no change gives 1.03", "least_change_taken_as_resolved": "0.65 eV"}}, "failed": {"barrier for electrons": "an error in a change of 1.63 eV, against a bar of 0.50 and 1.60 for predicting no change"}}, "known_limit": "Against 12 measured cases on GaN and SiC, ten of this method's conduction edges were within about 0.8 eV, as often high as low. MgO's was about 3 eV too low, and that of an oxide of Al and Ti 1.5 eV too high. So a change in the barrier for electrons between insulators was no better than predicting none.", "caveats": ["By our own rule, a cell is partly crystallised if its cations' strongest Bragg peak is over half a perfect crystal's. Glassy ones have 0.15 to 0.4 of it, and some lie between.", "The hybrid's gaps of these glasses can miss those of real films by about 2 eV either way. Silica's is 9.9 eV against a measured 8.9 (Afanas'ev and Stesmans, 2000), and MgO's barriers on GaN are 2.3 eV for holes and 0.1 for electrons, against a measured 1.2 and 2.8 (Supardan and colleagues, 2019)."], "quench_ps": 14.7, "partly_crystallised": false, "density_g_cm3": 5.19, "optical_permittivity_zz": 3.56, "gap_ev": {"r2scan": 2.112, "hse06": 3.236, "dielectric_dependent_pbe0": 4.278, "dielectric_dependent_pbe0_with_vibrations": 3.993}, "cations": {"Ga": {"anions_around": 4.556, "median_bond_angstrom": 1.896}, "Sn": {"anions_around": 5.222, "median_bond_angstrom": 2.06}}, "largest_force_left_ev_angstrom": 0.034, "structure_from_learned_potential": {"lattice_angstrom": [[11.488, 0.0, 0.0], [0.0, 11.488, 0.0], [0.0, 0.0, 11.488]], "sites_fractional": [["Ga", 0.0517, 0.0741, 0.6352], ["O", 0.7344, 0.8975, 0.2666], ["Ga", 0.6161, 0.8092, 0.3142], ["O", 0.0214, 0.37, 0.618], ["O", 0.8469, 0.5751, 0.2381], ["O", 0.971, 0.567, 0.0525], ["O", 0.7205, 0.4819, 0.03], ["Ga", 0.9022, 0.5401, 0.627], ["O", 0.3304, 0.048, 0.3796], ["Ga", 0.4039, 0.9654, 0.2191], ["O", 0.1128, 0.128, 0.2275], ["O", 0.734, 0.0361, 0.6808], ["O", 0.5655, 0.0363, 0.8321], ["O", 0.2845, 0.5744, 0.5795], ["Ga", 0.796, 0.7552, 0.7674], ["O", 0.5007, 0.0974, 0.2235], ["O", 0.1165, 0.7199, 0.4982], ["O", 0.3895, 0.3842, 0.6034], ["O", 0.6875, 0.719, 0.4289], ["O", 0.6527, 0.4541, 0.2879], ["O", 0.8934, 0.0489, 0.2501], ["O", 0.908, 0.307, 0.1089], ["O", 0.3059, 0.261, 0.2633], ["O", 0.9769, 0.37, 0.8767], ["O", 0.6345, 0.2474, 0.6474], ["Ga", 0.1257, 0.5464, 0.1167], ["Sn", 0.3811, 0.6431, 0.2405], ["O", 0.8783, 0.7139, 0.6357], ["Ga", 0.286, 0.7181, 0.5118], ["Ga", 0.6305, 0.3663, 0.4135], ["Sn", 0.172, 0.4562, 0.6314], ["O", 0.2581, 0.9537, 0.147], ["Ga", 0.1662, 0.1079, 0.865], ["O", 0.7893, 0.8798, 0.8605], ["O", 0.4592, 0.6741, 0.5115], ["O", 0.2327, 0.4094, 0.7832], ["Ga", 0.7584, 0.1567, 0.5706], ["Ga", 0.9411, 0.2254, 0.9687], ["O", 0.8768, 0.5223, 0.4764], ["O", 0.1066, 0.4069, 0.2062], ["O", 0.7816, 0.0522, 0.4431], ["Ga", 0.4668, 0.1573, 0.8889], ["Ga", 0.2395, 0.8798, 0.7323], ["O", 0.1632, 0.5903, 0.9567], ["Ga", 0.753, 0.6301, 0.9983], ["O", 0.4777, 0.8878, 0.3471], ["O", 0.3681, 0.6954, 0.0625], ["O", 0.5423, 0.7079, 0.2068], ["Ga", 0.5498, 0.6146, 0.8169], ["O", 0.8164, 0.4248, 0.7037], ["Ga", 0.3923, 0.4138, 0.7718], ["O", 0.3257, 0.0885, 0.9199], ["O", 0.3109, 0.8624, 0.5794], ["Ga", 0.0245, 0.7864, 0.6139], ["Ga", 0.6631, 0.4031, 0.6743], ["Ga", 0.5975, 0.7303, 0.5626], ["Ga", 0.3111, 0.9408, 0.9883], ["Ga", 0.4217, 0.1851, 0.3311], ["Ga", 0.8228, 0.6344, 0.3854], ["O", 0.0952, 0.1822, 0.0066], ["O", 0.4607, 0.0794, 0.5891], ["Ga", 0.8091, 0.1727, 0.3254], ["Ga", 0.1682, 0.0649, 0.3662], ["Ga", 0.4731, 0.2407, 0.6072], ["O", 0.7966, 0.754, 0.0888], ["O", 0.1478, 0.9597, 0.9452], ["O", 0.3943, 0.5054, 0.3605], ["O", 0.0856, 0.6692, 0.2179], ["O", 0.9231, 0.7667, 0.3608], ["O", 0.6899, 0.0268, 0.0386], ["O", 0.2799, 0.5215, 0.1734], ["O", 0.5015, 0.2654, 0.4386], ["O", 0.5558, 0.884, 0.5749], ["O", 0.9123, 0.1897, 0.6016], ["O", 0.9148, 0.0512, 0.0138], ["O", 0.9475, 0.2701, 0.3414], ["O", 0.3925, 0.5886, 0.8224], ["Ga", 0.0334, 0.2666, 0.2023], ["O", 0.3252, 0.8258, 0.8654], ["Sn", 0.8203, 0.9373, 0.1176], ["Sn", 0.7755, 0.4148, 0.1748], ["Sn", 0.0039, 0.5409, 0.8831], ["O", 0.4642, 0.9157, 0.0681], ["O", 0.1101, 0.1434, 0.4941], ["Sn", 0.0779, 0.0136, 0.0944], ["Sn", 0.2504, 0.4104, 0.3107], ["O", 0.0406, 0.563, 0.713], ["O", 0.1952, 0.0302, 0.7141], ["O", 0.8462, 0.6327, 0.8632], ["O", 0.5595, 0.4589, 0.7827], ["O", 0.0865, 0.9265, 0.3544], ["O", 0.545, 0.2306, 0.0008], ["O", 0.2802, 0.7385, 0.345], ["O", 0.0425, 0.1654, 0.7735], ["O", 0.602, 0.4725, 0.5363], ["Ga", 0.6111, 0.1508, 0.1148], ["Ga", 0.4198, 0.9497, 0.4933], ["O", 0.9831, 0.8655, 0.1364], ["O", 0.6053, 0.6918, 0.9471], ["Sn", 0.7467, 0.0462, 0.8642], ["O", 0.9781, 0.9383, 0.5676], ["Ga", 0.294, 0.6717, 0.9169], ["O", 0.7471, 0.2667, 0.4467], ["Ga", 0.4378, 0.5135, 0.519], ["Ga", 0.9302, 0.2902, 0.7378], ["Ga", 0.9349, 0.697, 0.1593], ["Ga", 0.0206, 0.2826, 0.4828], ["O", 0.713, 0.2353, 0.208], ["O", 0.1176, 0.7835, 0.7389], ["O", 0.1612, 0.3901, 0.4579], ["O", 0.6473, 0.693, 0.711], ["Ga", 0.5769, 0.0055, 0.6754], ["Sn", 0.9037, 0.9383, 0.3931], ["O", 0.8215, 0.2036, 0.8566], ["Ga", 0.1064, 0.7647, 0.3438], ["Ga", 0.5129, 0.7665, 0.0527], ["O", 0.428, 0.2534, 0.7695]]}, "structure_after_r2scan": {"lattice_angstrom": [[11.614, 0.042, -0.026], [0.042, 11.275, -0.039], [-0.026, -0.039, 11.558]], "sites_fractional": [["Ga", 0.0671, 0.075, 0.6338], ["O", 0.6931, 0.918, 0.2323], ["Ga", 0.6159, 0.8099, 0.3086], ["O", 0.0178, 0.3753, 0.622], ["O", 0.8496, 0.5729, 0.2397], ["O", 0.9741, 0.5671, 0.0526], ["O", 0.7194, 0.483, 0.0309], ["Ga", 0.9044, 0.5368, 0.6275], ["O", 0.3319, 0.0423, 0.3802], ["Ga", 0.403, 0.9641, 0.2195], ["O", 0.1008, 0.1285, 0.2236], ["O", 0.7311, 0.0326, 0.68], ["O", 0.5636, 0.035, 0.829], ["O", 0.2864, 0.5757, 0.583], ["Ga", 0.7966, 0.7556, 0.7648], ["O", 0.4891, 0.1055, 0.2186], ["O", 0.117, 0.7191, 0.4962], ["O", 0.392, 0.3839, 0.6043], ["O", 0.691, 0.7226, 0.4233], ["O", 0.6486, 0.4542, 0.2856], ["O", 0.889, 0.04, 0.2575], ["O", 0.9052, 0.3101, 0.1086], ["O", 0.2778, 0.2458, 0.3052], ["O", 0.9767, 0.3709, 0.8767], ["O", 0.6349, 0.2465, 0.6468], ["Ga", 0.1266, 0.5447, 0.1167], ["Sn", 0.3829, 0.6361, 0.2396], ["O", 0.8822, 0.7162, 0.6357], ["Ga", 0.2862, 0.7172, 0.5098], ["Ga", 0.6281, 0.3672, 0.4117], ["Sn", 0.1692, 0.4611, 0.6327], ["O", 0.2578, 0.9558, 0.146], ["Ga", 0.1686, 0.11, 0.864], ["O", 0.7971, 0.8817, 0.8592], ["O", 0.461, 0.6725, 0.5065], ["O", 0.2333, 0.4097, 0.7797], ["Ga", 0.7576, 0.1533, 0.5708], ["Ga", 0.943, 0.2256, 0.9705], ["O", 0.8764, 0.5221, 0.4773], ["O", 0.1015, 0.4072, 0.2103], ["O", 0.7866, 0.0416, 0.4486], ["Ga", 0.4658, 0.1577, 0.8898], ["Ga", 0.2488, 0.8787, 0.7326], ["O", 0.165, 0.5895, 0.9579], ["Ga", 0.754, 0.6321, 0.9963], ["O", 0.4758, 0.8828, 0.3449], ["O", 0.3699, 0.6901, 0.0635], ["O", 0.5416, 0.6991, 0.2066], ["Ga", 0.5516, 0.6166, 0.8155], ["O", 0.8154, 0.4258, 0.7043], ["Ga", 0.3923, 0.4161, 0.7707], ["O", 0.3263, 0.0906, 0.9213], ["O", 0.3147, 0.861, 0.5798], ["Ga", 0.0311, 0.7809, 0.6196], ["Ga", 0.6643, 0.405, 0.6724], ["Ga", 0.6004, 0.725, 0.5568], ["Ga", 0.3126, 0.9414, 0.9891], ["Ga", 0.4177, 0.1836, 0.3371], ["Ga", 0.8277, 0.6374, 0.3853], ["O", 0.0984, 0.1831, 0.9985], ["O", 0.4607, 0.0784, 0.5866], ["Ga", 0.8014, 0.1644, 0.3264], ["Ga", 0.1758, 0.0824, 0.3594], ["Ga", 0.4754, 0.2404, 0.6086], ["O", 0.7985, 0.7535, 0.0917], ["O", 0.1507, 0.9567, 0.9421], ["O", 0.3912, 0.4975, 0.3609], ["O", 0.0865, 0.668, 0.2198], ["O", 0.9219, 0.774, 0.357], ["O", 0.6955, 0.0327, 0.0303], ["O", 0.2785, 0.514, 0.1749], ["O", 0.4998, 0.2683, 0.4383], ["O", 0.5573, 0.8812, 0.5708], ["O", 0.9081, 0.1941, 0.5994], ["O", 0.919, 0.0573, 0.0246], ["O", 0.9376, 0.2693, 0.3456], ["O", 0.3955, 0.5867, 0.8252], ["Ga", 0.0216, 0.2696, 0.2092], ["O", 0.3306, 0.8246, 0.8664], ["Sn", 0.8202, 0.9388, 0.1186], ["Sn", 0.7718, 0.4152, 0.1753], ["Sn", 0.0056, 0.5436, 0.8842], ["O", 0.4624, 0.9151, 0.0693], ["O", 0.1073, 0.1485, 0.4914], ["Sn", 0.08, 0.0118, 0.0896], ["Sn", 0.2401, 0.4126, 0.3174], ["O", 0.0407, 0.5693, 0.7155], ["O", 0.2063, 0.0328, 0.7145], ["O", 0.8477, 0.634, 0.8639], ["O", 0.562, 0.4594, 0.7798], ["O", 0.0973, 0.9324, 0.3579], ["O", 0.5427, 0.2312, 0.0026], ["O", 0.2805, 0.7327, 0.344], ["O", 0.0473, 0.1664, 0.7666], ["O", 0.6031, 0.4751, 0.5349], ["Ga", 0.608, 0.1464, 0.1147], ["Ga", 0.4214, 0.945, 0.4909], ["O", 0.9844, 0.8639, 0.1327], ["O", 0.6066, 0.6945, 0.946], ["Sn", 0.7422, 0.0475, 0.86], ["O", 0.9902, 0.9387, 0.5748], ["Ga", 0.2954, 0.6695, 0.9182], ["O", 0.7378, 0.2587, 0.4444], ["Ga", 0.4378, 0.5114, 0.518], ["Ga", 0.929, 0.2882, 0.7393], ["Ga", 0.937, 0.6968, 0.1602], ["Ga", 0.0084, 0.2861, 0.4871], ["O", 0.7125, 0.2302, 0.2062], ["O", 0.1289, 0.7809, 0.7393], ["O", 0.1481, 0.4041, 0.4606], ["O", 0.6495, 0.6932, 0.7081], ["Ga", 0.5751, 0.0028, 0.6732], ["Sn", 0.9252, 0.9457, 0.4054], ["O", 0.8281, 0.2007, 0.8544], ["Ga", 0.1121, 0.767, 0.3424], ["Ga", 0.5136, 0.7632, 0.0559], ["O", 0.43, 0.254, 0.7701]]}, "run_times": ["r²SCAN and HSE06 on the channel's crystal in our DFT code (4 atoms): 11 s on 16 vCPUs (Intel Xeon).", "melt, quench and vibrations of the glass with PET-MAD, 6 runs (117 atoms): 2,495 to 3,438 s each on 4 vCPUs (AMD EPYC).", "r²SCAN relaxation of the glass in our DFT code, 6 runs (117 atoms): 201 to 480 s each on 16 vCPUs (AMD EPYC, Intel Xeon).", "levels of the glass in our DFT code, once with HSE06 and twice with dielectric-dependent PBE0, 6 runs (117 atoms): 393 to 730 s each on 16 vCPUs (AMD EPYC, Intel Xeon).", "melt and quench of the insulator on the channel with PET-MAD, 10 runs (307 atoms): 1,195 to 2,405 s each on 16 vCPUs (AMD EPYC, Intel Xeon).", "r²SCAN relaxation of the stack in our DFT code, 10 runs (397 atoms): 407 to 782 s each on 16 vCPUs (AMD EPYC, Intel Xeon)."]}